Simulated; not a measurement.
{"formula": "Na2PdO3", "space_group": "C2/m", "property": "surface energy and band edges", "of": {"face": "(1 0 -1)", "termination": "O, with Na2PdO at 0.19 Å beneath it as cut"}, "method": {"name": "r²SCAN on a slab, with HSE06 for the band edges that are marked so", "program": "dft", "known_error": "In our tests on ten faces, ionisation energies were on average 0.4 eV off in HSE06 and 0.8 in r²SCAN, and up to 1.1 and 1.7 too low (MgO), and seven faces' affinities 0.3 and 0.4 eV off on average, and up to 0.9 and 1.2; the surface energy is untested."}, "notes": ["The band edges are the crystal's own, and leave out the face's states in the gap.", "The cut breaks 13.5 Na–O (2.24 to 2.44 Å) and 6.7 Pd–O (2.04 Å) bonds per nm², for the two new faces together.", "The slab is bare and stoichiometric. A learned potential (PET-OMat) chose its cut and starting positions, from which r²SCAN relaxed it, with its middle held. A reconstruction may have been missed.", "The remaining notes are on the crystal's structure and ground state.", "In our tests on compounds of Rh, Ir, Pd, Pt or Au with oxygen or a halogen, the gap in r²SCAN was typically 30 to 50% narrower than HSE06's, which may itself be too wide."], "values": {"surface_energy_J_per_m2": 1.03, "ionisation_energy_eV": 4.79, "electron_affinity_eV": 3.36, "ionisation_energy_hse06_eV": 5.76, "electron_affinity_hse06_eV": 3.01, "gap_at_face_eV": 0.5, "filled_surface_states_above_valence_top_eV": 0.35, "empty_surface_states_below_conduction_bottom_eV": 0.57, "tensile_surface_stress_averaged_over_directions_N_per_m": 0.8, "outer_atoms_move_out_from_slab_middle_A": {"O": -0.07}}, "structure": {"cell": {"a": 5.374, "b": 9.307, "c": 5.589, "beta": 108.99}, "sites": [["Na", "2a", 0, 0, 0], ["Na", "2d", 0, 0.5, 0.5], ["Na", "4g", 0, 0.3411, 0], ["Pd", "4h", 0, 0.167, 0.5], ["O", "4i", 0.2089, 0, 0.7098], ["O", "8j", 0.2478, 0.1817, 0.2905]], "relaxed_in": "r²SCAN", "starting_structure": "a calculated one from the Open Quantum Materials Database", "slab": {"atoms": 96, "thickness_A": 17.8, "surface_cell": {"a": 6.37, "b": 9.31, "gamma": 90.0}}}, "ground_state": {"method": "r²SCAN", "program": "dft", "energy_above_hull_meV_per_atom": 0, "magnetic_order": "none"}, "run_times": {"this_property": ["The learned potential PET-OMat, first guess at the structure, which DFT may not use (12 atoms): 9 s on 4 vCPUs (AMD EPYC).", "The learned potential PET-OMat, screening and relaxations of candidate slabs, 3 runs (at most 128 atoms): from 69 s (1 face) to 8.7 min (16 faces) on 16 vCPUs, summing to 11 min.", "r²SCAN relaxation in a fixed cell, 6 runs (cell with vacuum): from 23 s (60 atoms, 6 k-points, 5 steps) to 65 s (96 atoms, 12 k-points, 4 steps) on 16 vCPUs (AMD EPYC), summing to 4.0 min.", "r²SCAN single point, 10 runs: from 15 s (48 atoms, 6 k-points, cell with vacuum) to 62 s (72 atoms, 24 k-points, cell with vacuum) on 16 vCPUs (AMD EPYC), summing to 5.4 min.", "r²SCAN single point, 2 runs (12 atoms): 19 s (320 k-points) and 20 s (256 k-points) on 4 vCPUs (AMD EPYC).", "r²SCAN single point with band energies, 3 runs (cell with vacuum): from 72 s (96 atoms, 20 k-points, bands at 14 k-points) to 1.7 min (96 atoms, 16 k-points, bands at 20 k-points) on 16 vCPUs (AMD EPYC), summing to 4.5 min.", "r²SCAN single point with band energies, 2 runs (12 atoms, bands at 1 k-point): 7 s (63 k-points) and 9 s (5×5×5 k-mesh) on 4 vCPUs (AMD EPYC).", "HSE06 single point with band energies (12 atoms, 5×5×5 k-mesh, bands at 6 k-points): 18 s on 16 vCPUs (AMD EPYC).", "HSE06 single point, 3 runs (6 k-points, cell with vacuum): from 85 s (48 atoms) to 2.5 min (60 atoms) on 16 vCPUs (AMD EPYC), summing to 5.7 min.", "Together these used 8.4 vCPU-hours.", "These runs were for 3 cuts of its faces together."]}}